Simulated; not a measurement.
{"formula": "Ti3C2P", "space_group": "P6_3/mmc", "property": "electric field gradients and quadrupole couplings", "method": {"name": "r²SCAN", "program": "dft", "known_error": "In our tests on 74 crystals, 83 quadrupole couplings of various elements lay typically 10% from the measured ones, and within 25% four times in five, though small ones can be far off."}, "notes": ["The gradients are for atoms at rest. Vzz is the tensor's principal value of largest size. A coupling is the size of eQVzz/h, for the isotope's tabulated quadrupole moment Q (Stone, IAEA, INDC(NDS)-0833, 2021). A site's number counts its element's sites in the structure's order."], "caution": "Some of these results are doubtful; see the notes after them.", "values": {"sites": {"Ti1": {"Vzz_1e21_V_per_m2": -0.48, "asymmetry": 0.0, "Vzz_axis": "along c", "isotope": "49Ti", "quadrupole_coupling_size_MHz": 2.84, "highest_NQR_line_MHz": 0.609}, "Ti2": {"Vzz_1e21_V_per_m2": 0.16, "asymmetry": 0.0, "Vzz_axis": "along c", "isotope": "49Ti", "quadrupole_coupling_size_MHz": 0.939, "highest_NQR_line_MHz": 0.201}, "C": {"Vzz_1e21_V_per_m2": 0.34, "asymmetry": 0.0}, "P": {"Vzz_1e21_V_per_m2": -3.41, "asymmetry": 0.0}}}, "structure": {"cell": {"a": 3.154, "c": 16.367}, "sites": [["Ti", "2a", 0, 0, 0], ["Ti", "4f", "1/3", "2/3", 0.1448], ["C", "4f", "1/3", "2/3", 0.5772], ["P", "2b", 0, 0, 0.25]], "relaxed_in": "r²SCAN", "starting_structure": "a calculated one, made by putting other elements into a structure from the Materials Project or the Crystallography Open Database and relaxing it with the learned potential PET-OMat"}, "ground_state": {"method": "r²SCAN", "program": "dft", "energy_above_hull_meV_per_atom": 1, "magnetic_order": "none"}, "notes_on_the_results": {"notes": ["At C and P, a coarser mesh of k-points may change the gradient by up to a quarter, or by 0.04 × 10²¹ V/m² where it is small."]}, "run_times": {"this_property": ["r²SCAN single point with electric field gradients (12 atoms, 1,600 k-points): 7 s on 16 vCPUs (AMD EPYC).", "r²SCAN single point with electric field gradients (12 atoms, 768 k-points): 10 s on 4 vCPUs (AMD EPYC).", "Together these used 2.5 vCPU-minutes."]}}